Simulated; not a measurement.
{"material": "amorphous Hf₀.₉Al₀.₁O₁.₁₉N₀.₅₁ on GaP", "family": "amorphous insulators on silicon, germanium and other cubic channels", "design": {"channel": "GaP", "host": "Hf", "guest": "Al", "share": 0.1, "nitrogen": 0.3}, "what": "one periodic stack of amorphous Hf₀.₉Al₀.₁O₁.₁₉N₀.₅₁ and GaP(001), with two interfaces", "formula": "Al5Ga48Hf42N27O63P40", "method": "A stack is periodic, with two abrupt interfaces on GaP(001), and has no native oxide, interlayer, hydrogen or fixed charge. Both of the channel's faces end in Ga. The insulator has just enough extra anions to take the electrons of the faces' cut bonds. The insulator was melted and quenched between the faces by the learned potential PET-MAD, with every mass set to 25 u, under restraints that keep the channel whole, its back bonds free of anions, the anions apart and the film unpolarised. Then r²SCAN relaxed it for up to about eight steps at one k-point, with the channel's inner planes held, and lined up the two sides by the potentials at their atoms. The insulator's edges are medians over 6 cells of the glass alone, which PET-MAD quenched and r²SCAN relaxed. They are from PBE0 with 1/ε∞ of exact exchange, in one snapshot of PET-MAD's zero-point and 300 K vibrations. The channel's edges are HSE06's at r²SCAN's lattice, with the valence edge raised as spin–orbit coupling raises r²SCAN's. The code is our DFT code, but for the channel's lattice and spin–orbit shift and the glass's ε∞, which are VASP's.", "check_against_measurements": {"summary": "This method failed its check, against internal photoemission from one group on 12 channels and photoemission from seven groups on silicon. Between channels, a change in the insulator's conduction edge over the channel's valence edge was 0.68 eV off (root mean square), where 0.5 was allowed and predicting no change gives 0.70. A change of insulator was 0.69 eV off for electrons, against 0.64, and 0.87 for holes, against 0.92. Without silica, both were about twice as far off as predicting no change. Against internal photoemission, the conduction edges of insulators other than silica lay 0.5 eV too low on silicon, on average, and 0.5 eV too high on germanium. Barriers for holes were 0.7 eV too high on average, and Al₂O₃'s and HfO₂'s on silicon 0.9 to 2.3 eV too high. Nine of the alloy channels weren't compared, SiGe among them. The channel's gap, which the barrier for electrons subtracts, is unchecked, as are the density, the permittivity and the bonds.", "properties": {}}, "caveats": ["The potential feels no long-range field, and it sets where the ions near the interface end up, and so the interface's dipole. Melting eight pairs again in r²SCAN moved their mean barriers by up to 0.7 eV, and the standard errors leave that out.", "A stack has a gap if r²SCAN gives it over 0.3 eV at its one k-point. The others are averaged in, and the mean is unsound if they are the majority.", "By our own rule, a cell is partly crystallised if its cations' strongest Bragg peak is over half a perfect crystal's. Glassy ones have 0.15 to 0.4 of it, and some lie between.", "The hybrid's gaps of these glasses can miss those of real films by about 2 eV either way. Silica's is 9.9 eV against a measured 8.9 (Afanas'ev and Stesmans, 2000)."], "this_stack": {"electron_barrier_ev": 0.748, "hole_barrier_ev": 1.396, "r2scan_gap_at_one_k_point_ev": 2.11}, "mean_of_all_stacks": {"electron_barrier_ev": 0.729, "hole_barrier_ev": 1.415, "percent_with_a_gap": 100.0}, "partly_crystallised": false, "strongest_bragg_peak_of_the_cations": 0.226, "mean_atom_of_the_channel_faces": {"bonds_to_insulator_anions": 1.875, "bonds_to_insulator_cations": 0.125, "bonds_along_the_face": 0.0, "share_with_under_four_bonds": 0.125}, "largest_force_left_ev_angstrom": 0.046, "quench_ps": 13.8, "structure_from_learned_potential": {"lattice_angstrom": [[10.9, 0.0, 0.0], [0.0, 10.9, 0.0], [0.0, 0.0, 30.874]], "sites_fractional": [["Ga", 0.9773, 0.9748, 0.4417], ["Ga", 0.225, 0.1925, 0.4391], ["Ga", 0.0022, 0.4762, 0.438], ["Ga", 0.2616, 0.7839, 0.4329], ["Ga", 0.4996, 0.9866, 0.441], ["Ga", 0.7818, 0.2843, 0.436], ["Ga", 0.5248, 0.5337, 0.4544], ["Ga", 0.7601, 0.7658, 0.444], ["P", 0.1296, 0.3536, 0.3965], ["P", 0.3764, 0.1108, 0.3948], ["P", 0.1138, 0.8798, 0.3915], ["P", 0.3767, 0.6233, 0.4029], ["P", 0.6177, 0.3853, 0.4036], ["P", 0.8722, 0.1243, 0.3976], ["P", 0.6237, 0.8669, 0.396], ["P", 0.8801, 0.6248, 0.4007], ["Ga", 0.9973, 0.2453, 0.3517], ["Ga", 0.2478, 0.999, 0.35], ["Ga", 0.9952, 0.7442, 0.3519], ["Ga", 0.2507, 0.4957, 0.3553], ["Ga", 0.498, 0.2516, 0.3551], ["Ga", 0.7453, 0.9986, 0.3535], ["Ga", 0.497, 0.7456, 0.3534], ["Ga", 0.7498, 0.5035, 0.3555], ["P", 0.125, 0.125, 0.3089], ["P", 0.375, 0.375, 0.3089], ["P", 0.125, 0.625, 0.3089], ["P", 0.375, 0.875, 0.3089], ["P", 0.625, 0.125, 0.3089], ["P", 0.875, 0.375, 0.3089], ["P", 0.625, 0.625, 0.3089], ["P", 0.875, 0.875, 0.3089], ["Ga", 0.0, 0.0, 0.2648], ["Ga", 0.25, 0.25, 0.2648], ["Ga", 0.0, 0.5, 0.2648], ["Ga", 0.25, 0.75, 0.2648], ["Ga", 0.5, 0.0, 0.2648], ["Ga", 0.75, 0.25, 0.2648], ["Ga", 0.5, 0.5, 0.2648], ["Ga", 0.75, 0.75, 0.2648], ["P", 0.125, 0.375, 0.2207], ["P", 0.375, 0.125, 0.2207], ["P", 0.125, 0.875, 0.2207], ["P", 0.375, 0.625, 0.2207], ["P", 0.625, 0.375, 0.2207], ["P", 0.875, 0.125, 0.2207], ["P", 0.625, 0.875, 0.2207], ["P", 0.875, 0.625, 0.2207], ["Ga", 0.0, 0.25, 0.1765], ["Ga", 0.25, 0.0, 0.1765], ["Ga", 0.0, 0.75, 0.1765], ["Ga", 0.25, 0.5, 0.1765], ["Ga", 0.5, 0.25, 0.1765], ["Ga", 0.75, 0.0, 0.1765], ["Ga", 0.5, 0.75, 0.1765], ["Ga", 0.75, 0.5, 0.1765], ["P", 0.125, 0.125, 0.1324], ["P", 0.375, 0.375, 0.1324], ["P", 0.125, 0.625, 0.1324], ["P", 0.375, 0.875, 0.1324], ["P", 0.625, 0.125, 0.1324], ["P", 0.875, 0.375, 0.1324], ["P", 0.625, 0.625, 0.1324], ["P", 0.875, 0.875, 0.1324], ["Ga", 0.9998, 0.9963, 0.0864], ["Ga", 0.2515, 0.2492, 0.0883], ["Ga", 0.0001, 0.5002, 0.0885], ["Ga", 0.2526, 0.7464, 0.0903], ["Ga", 0.4927, 0.0099, 0.09], ["Ga", 0.7592, 0.2451, 0.0867], ["Ga", 0.5047, 0.4979, 0.0889], ["Ga", 0.7488, 0.754, 0.0881], ["P", 0.1346, 0.3813, 0.0467], ["P", 0.3793, 0.136, 0.0402], ["P", 0.1284, 0.8613, 0.045], ["P", 0.3822, 0.6275, 0.0468], ["P", 0.6324, 0.378, 0.0451], ["P", 0.8916, 0.1275, 0.0393], ["P", 0.6257, 0.8956, 0.0483], ["P", 0.874, 0.6258, 0.0406], ["Ga", 0.017, 0.281, 0.9952], ["Ga", 0.2657, 0.9826, 0.0063], ["Ga", 0.038, 0.7042, 0.999], ["Ga", 0.2572, 0.5066, 0.0021], ["Ga", 0.5148, 0.2655, 0.9952], ["Ga", 0.7148, 0.0548, 0.0031], ["Ga", 0.4899, 0.7768, 0.0094], ["Ga", 0.7791, 0.4728, 0.9984], ["O", 0.9974, 0.6288, 0.8917], ["N", 0.8742, 0.3474, 0.9732], ["O", 0.2077, 0.5763, 0.7176], ["Hf", 0.7601, 0.3309, 0.9235], ["O", 0.3592, 0.8969, 0.4658], ["N", 0.3654, 0.0398, 0.5436], ["O", 0.7349, 0.3762, 0.7864], ["Hf", 0.8035, 0.715, 0.6991], ["N", 0.9785, 0.692, 0.7299], ["Hf", 0.7177, 0.1844, 0.8045], ["O", 0.5741, 0.6575, 0.8038], ["Hf", 0.4381, 0.0809, 0.8434], ["Al", 0.7424, 0.0103, 0.5005], ["O", 0.9919, 0.4254, 0.7097], ["O", 0.7224, 0.0064, 0.56], ["N", 0.2616, 0.9424, 0.6344], ["Al", 0.3963, 0.6445, 0.8149], ["N", 0.9448, 0.5988, 0.5528], ["O", 0.5492, 0.9185, 0.6258], ["Hf", 0.1589, 0.9217, 0.8377], ["N", 0.1086, 0.511, 0.4864], ["Hf", 0.0613, 0.5682, 0.673], ["Hf", 0.2773, 0.4183, 0.5143], ["O", 0.2353, 0.5688, 0.5565], ["O", 0.9015, 0.8254, 0.6105], ["O", 0.4017, 0.6775, 0.6629], ["Hf", 0.1777, 0.7449, 0.7407], ["N", 0.0835, 0.0596, 0.8758], ["Hf", 0.8387, 0.5787, 0.8754], ["Hf", 0.4045, 0.2697, 0.7483], ["N", 0.5286, 0.8718, 0.7126], ["O", 0.1859, 0.7991, 0.5655], ["O", 0.5787, 0.7018, 0.9649], ["N", 0.661, 0.5372, 0.5743], ["O", 0.7292, 0.5707, 0.7304], ["O", 0.6778, 0.7328, 0.6493], ["Hf", 0.378, 0.8519, 0.9115], ["Hf", 0.041, 0.9402, 0.9289], ["Al", 0.9175, 0.0495, 0.8524], ["Hf", 0.0815, 0.8912, 0.615], ["Hf", 0.7361, 0.9089, 0.6141], ["O", 0.2184, 0.9127, 0.7236], ["O", 0.1183, 0.762, 0.8011], ["N", 0.8815, 0.3781, 0.4706], ["O", 0.5258, 0.2168, 0.7986], ["Al", 0.5234, 0.7893, 0.6621], ["N", 0.2769, 0.3373, 0.7013], ["Hf", 0.1222, 0.3156, 0.7402], ["Hf", 0.3732, 0.5005, 0.6916], ["O", 0.0176, 0.387, 0.7916], ["Hf", 0.5002, 0.5366, 0.9323], ["N", 0.7045, 0.5092, 0.9343], ["N", 0.8674, 0.5971, 0.8118], ["O", 0.7038, 0.777, 0.5647], ["N", 0.4609, 0.5025, 0.5119], ["O", 0.7087, 0.9299, 0.9582], ["Hf", 0.5159, 0.4114, 0.5752], ["Hf", 0.1017, 0.6604, 0.5241], ["Al", 0.9962, 0.3224, 0.8439], ["O", 0.1572, 0.0298, 0.9629], ["N", 0.5519, 0.9672, 0.7958], ["O", 0.3373, 0.269, 0.4779], ["O", 0.3724, 0.1649, 0.6428], ["Hf", 0.8782, 0.4799, 0.7618], ["N", 0.8439, 0.8973, 0.4729], ["Hf", 0.229, 0.9419, 0.5146], ["N", 0.6397, 0.1732, 0.962], ["Hf", 0.1759, 0.6389, 0.905], ["N", 0.3454, 0.3212, 0.5643], ["O", 0.6355, 0.6674, 0.4743], ["O", 0.2555, 0.2838, 0.7868], ["Hf", 0.3921, 0.9296, 0.7549], ["O", 0.4189, 0.4128, 0.9723], ["Hf", 0.3212, 0.399, 0.84], ["O", 0.8777, 0.034, 0.911], ["O", 0.7517, 0.0166, 0.8411], ["Hf", 0.5725, 0.6644, 0.5382], ["Hf", 0.5918, 0.4957, 0.7721], ["Hf", 0.8069, 0.6426, 0.5933], ["O", 0.0803, 0.0094, 0.5607], ["O", 0.8974, 0.3053, 0.5729], ["O", 0.5204, 0.4064, 0.7188], ["O", 0.7986, 0.9111, 0.689], ["O", 0.6795, 0.2175, 0.8755], ["O", 0.7974, 0.1011, 0.6345], ["Hf", 0.6698, 0.9497, 0.7433], ["Hf", 0.464, 0.1779, 0.5178], ["O", 0.9701, 0.9247, 0.8202], ["Hf", 0.2852, 0.6775, 0.6068], ["O", 0.3841, 0.8808, 0.9775], ["O", 0.1283, 0.7278, 0.6466], ["O", 0.5448, 0.9506, 0.8851], ["O", 0.7623, 0.8078, 0.7681], ["Hf", 0.6904, 0.0517, 0.9065], ["N", 0.4104, 0.4818, 0.7876], ["N", 0.7404, 0.7495, 0.8834], ["O", 0.3632, 0.2378, 0.8707], ["O", 0.0522, 0.1591, 0.7223], ["O", 0.0346, 0.9862, 0.6679], ["O", 0.436, 0.7254, 0.5757], ["O", 0.8466, 0.1366, 0.5144], ["N", 0.5928, 0.2458, 0.5643], ["O", 0.2034, 0.5018, 0.6367], ["O", 0.1365, 0.2637, 0.9543], ["Hf", 0.206, 0.1777, 0.9051], ["O", 0.436, 0.4376, 0.6345], ["O", 0.8798, 0.3922, 0.8769], ["O", 0.1445, 0.3287, 0.8663], ["N", 0.5912, 0.0747, 0.4827], ["O", 0.1108, 0.3091, 0.5322], ["O", 0.363, 0.6617, 0.9275], ["O", 0.2612, 0.5765, 0.8494], ["O", 0.904, 0.1954, 0.8277], ["Hf", 0.9582, 0.4232, 0.5271], ["O", 0.3356, 0.0309, 0.9011], ["Hf", 0.7499, 0.7586, 0.9472], ["Hf", 0.2117, 0.0762, 0.6794], ["Hf", 0.9301, 0.7591, 0.7915], ["Hf", 0.2705, 0.316, 0.6255], ["O", 0.136, 0.2025, 0.6376], ["N", 0.1833, 0.8273, 0.8975], ["Hf", 0.614, 0.8205, 0.8357], ["Hf", 0.0281, 0.1498, 0.5258], ["O", 0.4401, 0.7656, 0.8548], ["O", 0.3439, 0.7444, 0.7713], ["Hf", 0.4041, 0.0197, 0.6074], ["O", 0.884, 0.6006, 0.6536], ["O", 0.9393, 0.8002, 0.9585], ["N", 0.7678, 0.1153, 0.7438], ["O", 0.4697, 0.4658, 0.8764], ["N", 0.3033, 0.0041, 0.8111], ["Hf", 0.889, 0.0808, 0.6926], ["N", 0.1457, 0.5993, 0.9697], ["Hf", 0.7628, 0.1856, 0.5752], ["O", 0.3649, 0.1015, 0.7259], ["N", 0.1243, 0.0745, 0.4753], ["O", 0.1551, 0.7892, 0.4819]]}, "structure_after_r2scan": {"lattice_angstrom": [[10.9, 0.0, 0.0], [0.0, 10.9, 0.0], [0.0, 0.0, 30.874]], "sites_fractional": [["Ga", 0.9799, 0.9767, 0.4423], ["Ga", 0.2214, 0.1921, 0.4401], ["Ga", 0.0026, 0.4777, 0.4372], ["Ga", 0.2585, 0.7838, 0.4329], ["Ga", 0.4956, 0.9855, 0.4406], ["Ga", 0.7822, 0.283, 0.4363], ["Ga", 0.5253, 0.5344, 0.4539], ["Ga", 0.7597, 0.7652, 0.4429], ["P", 0.1293, 0.3537, 0.3963], ["P", 0.3739, 0.1121, 0.3949], ["P", 0.1133, 0.8803, 0.391], ["P", 0.3755, 0.624, 0.4028], ["P", 0.6185, 0.385, 0.4033], ["P", 0.8731, 0.124, 0.3974], ["P", 0.6223, 0.8675, 0.3955], ["P", 0.8803, 0.6252, 0.4], ["Ga", 0.997, 0.2452, 0.3517], ["Ga", 0.2477, 0.999, 0.3501], ["Ga", 0.9954, 0.7444, 0.3516], ["Ga", 0.2508, 0.4957, 0.3555], ["Ga", 0.4979, 0.2518, 0.3555], ["Ga", 0.7455, 0.9989, 0.3536], ["Ga", 0.4962, 0.7453, 0.3534], ["Ga", 0.7498, 0.5027, 0.3554], ["P", 0.125, 0.125, 0.3089], ["P", 0.375, 0.375, 0.3089], ["P", 0.125, 0.625, 0.3089], ["P", 0.375, 0.875, 0.3089], ["P", 0.625, 0.125, 0.3089], ["P", 0.875, 0.375, 0.3089], ["P", 0.625, 0.625, 0.3089], ["P", 0.875, 0.875, 0.3089], ["Ga", 0.0, 0.0, 0.2648], ["Ga", 0.25, 0.25, 0.2648], ["Ga", 0.0, 0.5, 0.2648], ["Ga", 0.25, 0.75, 0.2648], ["Ga", 0.5, 0.0, 0.2648], ["Ga", 0.75, 0.25, 0.2648], ["Ga", 0.5, 0.5, 0.2648], ["Ga", 0.75, 0.75, 0.2648], ["P", 0.125, 0.375, 0.2207], ["P", 0.375, 0.125, 0.2207], ["P", 0.125, 0.875, 0.2207], ["P", 0.375, 0.625, 0.2207], ["P", 0.625, 0.375, 0.2207], ["P", 0.875, 0.125, 0.2207], ["P", 0.625, 0.875, 0.2207], ["P", 0.875, 0.625, 0.2207], ["Ga", 0.0, 0.25, 0.1765], ["Ga", 0.25, 0.0, 0.1765], ["Ga", 0.0, 0.75, 0.1765], ["Ga", 0.25, 0.5, 0.1765], ["Ga", 0.5, 0.25, 0.1765], ["Ga", 0.75, 0.0, 0.1765], ["Ga", 0.5, 0.75, 0.1765], ["Ga", 0.75, 0.5, 0.1765], ["P", 0.125, 0.125, 0.1324], ["P", 0.375, 0.375, 0.1324], ["P", 0.125, 0.625, 0.1324], ["P", 0.375, 0.875, 0.1324], ["P", 0.625, 0.125, 0.1324], ["P", 0.875, 0.375, 0.1324], ["P", 0.625, 0.625, 0.1324], ["P", 0.875, 0.875, 0.1324], ["Ga", 0.9996, 0.9976, 0.087], ["Ga", 0.2535, 0.2489, 0.0879], ["Ga", 0.9974, 0.501, 0.0892], ["Ga", 0.2527, 0.7469, 0.0901], ["Ga", 0.4929, 0.0096, 0.0893], ["Ga", 0.7592, 0.2455, 0.0863], ["Ga", 0.5057, 0.4952, 0.0887], ["Ga", 0.7474, 0.7545, 0.0883], ["P", 0.1277, 0.3788, 0.0472], ["P", 0.3825, 0.1377, 0.0389], ["P", 0.1269, 0.8645, 0.0456], ["P", 0.3831, 0.6252, 0.0454], ["P", 0.6345, 0.3771, 0.0443], ["P", 0.8921, 0.127, 0.0389], ["P", 0.6254, 0.8933, 0.0473], ["P", 0.8716, 0.6261, 0.0419], ["Ga", 0.0147, 0.2784, 0.9936], ["Ga", 0.264, 0.9855, 0.0061], ["Ga", 0.0252, 0.7173, 0.9998], ["Ga", 0.226, 0.5293, 0.008], ["Ga", 0.5275, 0.2609, 0.9922], ["Ga", 0.7195, 0.0479, 0.0014], ["Ga", 0.4882, 0.777, 0.0073], ["Ga", 0.7804, 0.4748, 0.9979], ["O", 0.9973, 0.6366, 0.8881], ["N", 0.8743, 0.3495, 0.9717], ["O", 0.2108, 0.5757, 0.7164], ["Hf", 0.7559, 0.3343, 0.9235], ["O", 0.3557, 0.8964, 0.4652], ["N", 0.3632, 0.0396, 0.5429], ["O", 0.74, 0.3731, 0.7849], ["Hf", 0.8034, 0.7131, 0.6994], ["N", 0.9784, 0.6809, 0.7317], ["Hf", 0.7225, 0.186, 0.804], ["O", 0.5747, 0.6524, 0.8027], ["Hf", 0.4408, 0.0778, 0.8435], ["Al", 0.7412, 0.0076, 0.4993], ["O", 0.996, 0.4206, 0.708], ["O", 0.7226, 0.0042, 0.5589], ["N", 0.2621, 0.9369, 0.6339], ["Al", 0.4039, 0.6331, 0.8175], ["N", 0.945, 0.5958, 0.5519], ["O", 0.5493, 0.9132, 0.6245], ["Hf", 0.1606, 0.9199, 0.8375], ["N", 0.1094, 0.5127, 0.4854], ["Hf", 0.0643, 0.5669, 0.6726], ["Hf", 0.2791, 0.419, 0.5142], ["O", 0.2339, 0.5672, 0.5563], ["O", 0.9007, 0.8239, 0.6094], ["O", 0.4062, 0.6729, 0.6617], ["Hf", 0.1816, 0.7355, 0.745], ["N", 0.0859, 0.0574, 0.8754], ["Hf", 0.8402, 0.5779, 0.8737], ["Hf", 0.4068, 0.2651, 0.7477], ["N", 0.5302, 0.8719, 0.7116], ["O", 0.1883, 0.7993, 0.5639], ["O", 0.5657, 0.7142, 0.9579], ["N", 0.6638, 0.5351, 0.5734], ["O", 0.7268, 0.5667, 0.729], ["O", 0.6799, 0.7314, 0.6492], ["Hf", 0.3815, 0.8481, 0.9124], ["Hf", 0.0425, 0.9381, 0.9284], ["Al", 0.9203, 0.0485, 0.8517], ["Hf", 0.0801, 0.8876, 0.6139], ["Hf", 0.7364, 0.9077, 0.6139], ["O", 0.2181, 0.9001, 0.7241], ["O", 0.116, 0.7558, 0.8041], ["N", 0.8818, 0.3806, 0.4693], ["O", 0.5288, 0.2144, 0.7977], ["Al", 0.5255, 0.7862, 0.6618], ["N", 0.2782, 0.3342, 0.7013], ["Hf", 0.1224, 0.3102, 0.7397], ["Hf", 0.3763, 0.4958, 0.6923], ["O", 0.0185, 0.3871, 0.7908], ["Hf", 0.5044, 0.5389, 0.9274], ["N", 0.7108, 0.5212, 0.9337], ["N", 0.8613, 0.5939, 0.8104], ["O", 0.7045, 0.7746, 0.5642], ["N", 0.4629, 0.5016, 0.5111], ["O", 0.7067, 0.9253, 0.9563], ["Hf", 0.5191, 0.4091, 0.5754], ["Hf", 0.1015, 0.6607, 0.5242], ["Al", 0.9958, 0.3232, 0.8433], ["O", 0.1556, 0.0306, 0.9623], ["N", 0.5518, 0.9612, 0.7951], ["O", 0.3375, 0.2688, 0.4773], ["O", 0.375, 0.1591, 0.6425], ["Hf", 0.8826, 0.4811, 0.7598], ["N", 0.8427, 0.8972, 0.4707], ["Hf", 0.2264, 0.941, 0.5149], ["N", 0.6508, 0.1688, 0.9608], ["Hf", 0.1748, 0.639, 0.9046], ["N", 0.3483, 0.3219, 0.5639], ["O", 0.635, 0.6675, 0.4729], ["O", 0.2561, 0.2788, 0.786], ["Hf", 0.3922, 0.9233, 0.7546], ["O", 0.4629, 0.3936, 0.9606], ["Hf", 0.3195, 0.3947, 0.8376], ["O", 0.8803, 0.0309, 0.9099], ["O", 0.754, 0.0176, 0.8397], ["Hf", 0.5746, 0.663, 0.5375], ["Hf", 0.5957, 0.49, 0.7715], ["Hf", 0.8087, 0.641, 0.593], ["O", 0.0779, 0.0076, 0.5603], ["O", 0.9074, 0.2908, 0.5686], ["O", 0.5248, 0.3976, 0.7183], ["O", 0.8015, 0.91, 0.6883], ["O", 0.6822, 0.2182, 0.875], ["O", 0.7972, 0.0994, 0.6333], ["Hf", 0.6708, 0.9489, 0.7432], ["Hf", 0.4631, 0.1765, 0.5171], ["O", 0.972, 0.9249, 0.8191], ["Hf", 0.2865, 0.6749, 0.6065], ["O", 0.3786, 0.8806, 0.9779], ["O", 0.125, 0.7215, 0.6423], ["O", 0.5465, 0.9484, 0.8838], ["O", 0.7655, 0.8051, 0.7661], ["Hf", 0.6948, 0.049, 0.9054], ["N", 0.407, 0.4772, 0.783], ["N", 0.7443, 0.7509, 0.8808], ["O", 0.3659, 0.2381, 0.87], ["O", 0.0546, 0.153, 0.7219], ["O", 0.0357, 0.983, 0.6666], ["O", 0.4354, 0.7222, 0.5736], ["O", 0.8449, 0.1337, 0.5116], ["N", 0.5944, 0.2441, 0.5618], ["O", 0.2099, 0.4989, 0.6372], ["O", 0.1376, 0.2654, 0.9535], ["Hf", 0.2083, 0.1764, 0.9048], ["O", 0.4416, 0.4294, 0.6352], ["O", 0.8795, 0.3916, 0.8768], ["O", 0.1444, 0.3245, 0.8653], ["N", 0.5888, 0.0714, 0.4822], ["O", 0.1147, 0.3073, 0.5289], ["O", 0.3543, 0.6531, 0.9281], ["O", 0.2589, 0.5698, 0.849], ["O", 0.9079, 0.1946, 0.8271], ["Hf", 0.9603, 0.4227, 0.5257], ["O", 0.3385, 0.028, 0.901], ["Hf", 0.7463, 0.7526, 0.9445], ["Hf", 0.2122, 0.0703, 0.6792], ["Hf", 0.9294, 0.7562, 0.7928], ["Hf", 0.2749, 0.3124, 0.6257], ["O", 0.1394, 0.1991, 0.6376], ["N", 0.1862, 0.8266, 0.8976], ["Hf", 0.6134, 0.8157, 0.8351], ["Hf", 0.0246, 0.1511, 0.5272], ["O", 0.4453, 0.7559, 0.8571], ["O", 0.3464, 0.7393, 0.7746], ["Hf", 0.4042, 0.0151, 0.6067], ["O", 0.8866, 0.601, 0.6536], ["O", 0.932, 0.8045, 0.9577], ["N", 0.7693, 0.1144, 0.7428], ["O", 0.4754, 0.4814, 0.8685], ["N", 0.307, 0.9994, 0.8114], ["Hf", 0.8894, 0.0786, 0.6915], ["N", 0.1291, 0.6109, 0.9697], ["Hf", 0.7623, 0.1809, 0.5736], ["O", 0.3617, 0.0954, 0.7259], ["N", 0.1194, 0.0751, 0.4749], ["O", 0.149, 0.7909, 0.481]]}, "definitions": "The barrier for holes is the channel's valence edge less the insulator's, and that for electrons is the insulator's conduction edge less the channel's. By our own rule, the glass's valence edge passes over one filled level for every 20 anions, which in oxides usually puts it 0.2 to 0.7 eV under the highest, and with nitrogen can put it further. Its conduction edge passes over up to as many empty levels that are spread over fewer than ten atoms.", "run_times": ["r²SCAN and HSE06 on the channel's crystal in our DFT code (8 atoms): 15 s on 16 vCPUs (AMD EPYC).", "melt, quench and vibrations of the glass with PET-MAD, 6 runs (105 atoms): 884 to 3,028 s each on 4 vCPUs (AMD EPYC, Intel Xeon).", "r²SCAN relaxation of the glass in our DFT code, 6 runs (105 atoms): 165 to 512 s each on 16 vCPUs (AMD EPYC, Intel Xeon).", "levels of the glass in our DFT code, once with HSE06 and twice with dielectric-dependent PBE0, 6 runs (105 atoms): 536 to 952 s each on 16 vCPUs (AMD EPYC, Intel Xeon).", "melt and quench of the insulator on the channel with PET-MAD, 10 runs (225 atoms): 927 to 1,206 s each on 16 vCPUs (AMD EPYC).", "r²SCAN relaxation of the stack in our DFT code, 10 runs (225 atoms): 258 to 734 s each on 16 vCPUs (AMD EPYC, Intel Xeon)."]}